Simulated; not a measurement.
{"series": "Loss of Cl from SiClₙ(OMe)₄₋ₙ as a radical, in the gas", "what_changes": "the number of Cl ligands, n", "about": "These values are gathered from the members' own records, and the series may have further members that aren't given here. A pair of members is compared in the methods that have both. The methods disagree on it if two put it in opposite orders, each by more than any stated margin, and it's otherwise too close to tell if one is within that margin. Signs are counted likewise. A percentage is null where the mean size is within the margin. Agreement between methods doesn't show that they're right.", "quantities": [{"quantity": "the reaction's enthalpy at 298 K, in kJ/mol", "methods_and_checks": ["Single points, in Gaussian bases, on PBE0-D3(BJ) structures, with shared vibrational and spin–orbit terms. CCSD(T) is in a triple-zeta basis, with MP2's correction to quadruple zeta. A member may never have been made. The check that follows covers only the members that are marked as within it. On 36 measured main-group bond enthalpies (nearly all to H, halogens or alkyls, and none of them to Ga or In), ωB97M-V is off by a mean of 10 kJ/mol (3.1%), and passes the marks that were set beforehand."], "members": [{"member": "SiCl(OMe)3", "note": "It's within the check.", "ωB97M-V": 513.4, "PBE0-D3(BJ)": 492.6, "r²SCAN-D4": 490.8, "ωB97M(2)": 505.1, "CCSD(T)": 500.7}, {"member": "SiCl3(OMe)", "note": "It's within the check.", "ωB97M-V": 477.2, "PBE0-D3(BJ)": 457.9, "r²SCAN-D4": 456.3, "ωB97M(2)": 472.4, "CCSD(T)": 466.9}, {"member": "SiCl4", "note": "It's within the check.", "ωB97M-V": 462.3, "PBE0-D3(BJ)": 443.7, "r²SCAN-D4": 441.7, "ωB97M(2)": 458.3, "CCSD(T)": 452.2}], "agreement": {"margin": 4.0, "all methods": {"on_each_member's_sign": {"agree": 3, "disagree": 0}, "on_each_pair's_order": {"agree": 3, "disagree": 0}}, "PBE0-D3(BJ) against ωB97M-V": {"on_each_member's_sign": {"agree": 3, "disagree": 0}, "on_each_pair's_order": {"agree": 3, "disagree": 0}, "mean_difference": -19.6, "mean_absolute_difference_as_percent_of_the_mean_size": 4.0, "mean_absolute_difference_in_changes_between_members_as_percent_of_their_mean_size": 4.3}, "r²SCAN-D4 against ωB97M-V": {"on_each_member's_sign": {"agree": 3, "disagree": 0}, "on_each_pair's_order": {"agree": 3, "disagree": 0}, "mean_difference": -21.4, "mean_absolute_difference_as_percent_of_the_mean_size": 4.4, "mean_absolute_difference_in_changes_between_members_as_percent_of_their_mean_size": 3.9}, "ωB97M(2) against ωB97M-V": {"on_each_member's_sign": {"agree": 3, "disagree": 0}, "on_each_pair's_order": {"agree": 3, "disagree": 0}, "mean_difference": -5.7, "mean_absolute_difference_as_percent_of_the_mean_size": 1.2, "mean_absolute_difference_in_changes_between_members_as_percent_of_their_mean_size": 8.4}, "CCSD(T) against ωB97M-V": {"on_each_member's_sign": {"agree": 3, "disagree": 0}, "on_each_pair's_order": {"agree": 3, "disagree": 0}, "mean_difference": -11.0, "mean_absolute_difference_as_percent_of_the_mean_size": 2.3, "mean_absolute_difference_in_changes_between_members_as_percent_of_their_mean_size": 5.1}}}, {"quantity": "the length of the bond that breaks, in Å", "methods_and_checks": ["Relaxed in PBE0-D3(BJ), in the DFT code. On 33 measured gas-phase bond lengths, PBE0-D3(BJ) is off by a mean of 0.009 Å (0.5%), and passes the marks that were set beforehand."], "members": [{"member": "SiCl(OMe)3", "PBE0-D3(BJ)": 2.063}, {"member": "SiCl3(OMe)", "PBE0-D3(BJ)": 2.033}, {"member": "SiCl4", "PBE0-D3(BJ)": 2.022}]}]}